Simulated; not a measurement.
{"formula": "Mg2Co2In", "space_group": "Immm", "property": "Bader charges", "method": {"name": "r²SCAN, with Bader's analysis of the density", "program": "our DFT code", "known_error": "In our tests on over 100 crystals, our DFT code's and VASP's mean charges of an element differed by 0.01 e in the median, and by about 0.3 e at most, in perchlorates, where our DFT code's match a calculation with all the electrons."}, "notes": ["A Bader charge is not an oxidation state: in a salt it's usually smaller, and in an alloy it also counts how the atoms share the space.", "Our own script averages the atoms' charges, and gives any maximum of the density on a bond between two like atoms of a non-metal or metalloid to those atoms.", "Electrons between the atoms, as in an electride, count as an atom's unless the density has a maximum there.", "The remaining notes are on the crystal's structure and ground state.", "r²SCAN puts the magnetic metals Cr, Fe and Co too low in energy beside many of their compounds, so one that has been made can seem unstable, most of all where that element is among its competing phases.", "r²SCAN can give a metal moments that are too large, or that the real one lacks, and can choose the wrong order."], "caution": "The crystal's structure or ground state is in some doubt; see the notes after the results.", "values": {"mean_charges_e": {"Mg": 1.54, "Co": -1.23, "In": -0.62}, "mean_basin_volumes_Å3": {"Mg": 6.5, "Co": 23.0, "In": 25.5}}, "structure": {"cell": {"a": 4.325, "b": 5.115, "c": 7.644}, "sites": [["Mg", "4i", 0, 0, 0.3068], ["Co", "4g", 0, 0.2722, 0], ["In", "2b", 0, 0.5, 0.5]], "relaxed_in": "r²SCAN", "starting_structure": "a guess, made by putting other elements into a known structure and scaling its cell"}, "ground_state": {"method": "r²SCAN", "program": "our DFT code", "energy_above_hull_meV_per_atom": 208, "magnetic_order": "antiferromagnetic"}, "notes_on_the_results": {"notes": ["The remaining notes are on the crystal's structure and ground state.", "The crystal's relaxation moved far from the starting structure."]}, "run_times": {"this_property": ["Our DFT code, r²SCAN single point with Bader charges (10 atoms, 540 k-points, spin-polarised): 25 s on 16 vCPUs (AMD EPYC)."]}}